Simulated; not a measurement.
{"formula": "CoAsO4", "space_group": "C2/m", "property": "infrared spectrum", "method": {"name": "r²SCAN+U+rVV10 (U = 2.3 eV on Co), from the harmonic vibrations at Γ and the Born charges, with the response to a field in r²SCAN+U (U = 2.3 eV on Co)", "program": "dft", "known_error": "In our tests of r²SCAN on 200 measured infrared and Raman lines of 41 crystals, half of the frequencies were within 1.6% and nine in ten within 7%, soft ones worst, but no intensity was compared with a measurement."}, "notes": ["By symmetry, the optical modes are 4Ag + 2Bg, seen in Raman spectra alone; and 3Au + 6Bu, seen in infrared spectra alone.", "Only a few kinds of bond are examined in naming a mode's motion, so it may also stretch others.", "The lines are at their harmonic, transverse frequencies. Stability away from Γ wasn't calculated. Intensities are areas, averaged over directions and for a mole of the formula as it's written. A relative one has the largest as 100, and is null where symmetry forbids the line. Brackets give the direction of the field that is absorbed. Only the main shares of the kinetic energy are given.", "The remaining notes are on the crystal's structure and ground state.", "In a compound of low-spin Fe, Co or Ni without moments, the gap in r²SCAN+U+rVV10 can be too wide as well as too narrow."], "caution": "The crystal's structure or ground state is in some doubt; see the notes after the results.", "structure": {"cell": {"a": 10.242, "b": 2.823, "c": 4.839, "beta": 118.79}, "sites": [["Co", "2a", 0, 0, 0], ["As", "2d", 0, 0.5, 0.5], ["O", "4i", 0.1095, 0, 0.4505], ["O", "4i", 0.3972, 0, 0.0756]], "relaxed_in": "r²SCAN+U+rVV10 (U = 2.3 eV on Co)", "starting_structure": "a calculated one from the Alexandria database"}, "values": {"infrared_active_lines": 9, "strongest_line_cm-1": 488, "its_intensity_km_per_mol": 1123, "total_intensity_km_per_mol": 3323, "highest_polar_longitudinal_frequency_cm-1": 737, "lines": [{"frequency_cm-1": 244, "symmetry": "Bu (⊥ b)", "relative_intensity": 0, "raman_active": false, "kinetic_energy": "Co 43%, As 39%, O 18%"}, {"frequency_cm-1": 248, "symmetry": "Au (∥ b)", "relative_intensity": 28, "raman_active": false, "kinetic_energy": "As 57%, Co 31%"}, {"frequency_cm-1": 440, "symmetry": "Bu (⊥ b)", "relative_intensity": 28, "raman_active": false, "kinetic_energy": "As 44%, O 34%, Co 22%"}, {"frequency_cm-1": 451, "symmetry": "Bg", "relative_intensity": null, "raman_active": true, "kinetic_energy": "O 100%", "motion": "stretches As–O"}, {"frequency_cm-1": 481, "symmetry": "Ag", "relative_intensity": null, "raman_active": true, "kinetic_energy": "O 100%", "motion": "stretches Co–O"}, {"frequency_cm-1": 488, "symmetry": "Bu (⊥ b)", "relative_intensity": 100, "raman_active": false, "kinetic_energy": "O 68%, Co 24%", "motion": "stretches Co–O"}, {"frequency_cm-1": 497, "symmetry": "Au (∥ b)", "relative_intensity": 77, "raman_active": false, "kinetic_energy": "O 78%, Co 17%", "motion": "stretches As–O"}, {"frequency_cm-1": 554, "symmetry": "Bg", "relative_intensity": null, "raman_active": true, "kinetic_energy": "O 100%", "motion": "stretches Co–O"}, {"frequency_cm-1": 585, "symmetry": "Bu (⊥ b)", "relative_intensity": 2, "raman_active": false, "kinetic_energy": "O 56%, Co 28%, As 17%", "motion": "stretches Co–O and As–O"}, {"frequency_cm-1": 593, "symmetry": "Au (∥ b)", "relative_intensity": 35, "raman_active": false, "kinetic_energy": "O 78%, Co 22%", "motion": "stretches Co–O"}, {"frequency_cm-1": 600, "symmetry": "Ag", "relative_intensity": null, "raman_active": true, "kinetic_energy": "O 100%", "motion": "stretches As–O"}, {"frequency_cm-1": 619, "symmetry": "Ag", "relative_intensity": null, "raman_active": true, "kinetic_energy": "O 100%", "motion": "stretches Co–O"}, {"frequency_cm-1": 659, "symmetry": "Ag", "relative_intensity": null, "raman_active": true, "kinetic_energy": "O 100%", "motion": "stretches As–O"}, {"frequency_cm-1": 678, "symmetry": "Bu (⊥ b)", "relative_intensity": 11, "raman_active": false, "kinetic_energy": "O 72%, Co 20%", "motion": "stretches Co–O"}, {"frequency_cm-1": 693, "symmetry": "Bu (⊥ b)", "relative_intensity": 14, "raman_active": false, "kinetic_energy": "O 87%", "motion": "stretches As–O"}]}, "ground_state": {"method": "r²SCAN+U+rVV10", "program": "dft", "energy_above_hull_meV_per_atom": 87, "magnetic_order": "none"}, "notes_on_the_results": {"notes": ["The Born charges, as means over directions and each element's atoms, are 2.08 for Co, 4.31 for As and −1.60 for O. A line's dipole needn't follow from the mean Born charges, since their principal values run from 0.72 to 2.91 for Co, from 1.92 to 5.61 for As and from −2.30 to −0.55 for O.", "The remaining notes are on the crystal's structure and ground state.", "Another structure of this formula, one built by analogy with a form of RhAsO₄, in space group I4_1md, lies 68 meV per atom below the crystal."]}, "run_times": {"this_property": ["r²SCAN+U+rVV10 finite-difference Γ-point phonons with their ground state (6 atoms, 135 k-points): 18 s on 16 vCPUs (Intel Xeon).", "r²SCAN+U DFPT permittivity and Born charges with their ground state (6 atoms, 135 k-points, further k-points of its own for the field's response): 28 s on 4 vCPUs (Intel Xeon).", "Together these used 6.7 vCPU-minutes."]}}